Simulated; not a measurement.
{"formula": "Zn2GeSiN4", "space_group": "I-4", "property": "point defect", "of": {"defect": "O on N's site"}, "method": {"name": "HSE06 supercell at one k-point, with the atoms held where r²SCAN left them after a search in PBEsol, and corrected for its size", "program": "VASP 6.6.1, with our DFT code for the band gap and the permittivities, and pydefect 0.10.1 for the correction", "known_error": "Twenty donors' levels were 0.13 eV from measured ones on average, but the eight deeper than 0.1 eV were 0.3 off and the worst 1.2."}, "notes": ["Charges from +1 to −1 were calculated, in a supercell of 80 atoms whose images lie 9.6 Å apart. There, at one mean-value k-point, away from Γ, VASP relaxed eleven defect structures with PBEsol, and then, with r²SCAN, the best at each charge that the defect held. A relaxation stops, often at its first step in the second functional, once it is predicted to gain under 4 meV more in the first or 8 meV in the second, and that gain is counted. One that runs out of steps may have up to 50 meV left. The size correction (after Kumagai and Oba) uses a static permittivity of 9.5 to 9.8 by axis.", "Only the nearest neighbours are listed, so longer bonds may be left out.", "The remaining notes are on the crystal's structure and ground state.", "The gap in r²SCAN is typically 20 to 30% too narrow, by our tests."], "caution": "Some of these results are doubtful; see the notes after them.", "structure": {"cell": {"a": 4.496, "c": 8.515}, "sites": [["Zn", "2a", 0, 0, 0], ["Zn", "2c", 0, 0.5, 0.25], ["Ge", "2b", 0, 0, 0.5], ["Si", "2d", 0, 0.5, 0.75], ["N", "8g", 0.2059, 0.2607, 0.6299]], "relaxed_in": "r²SCAN", "starting_structure": "a calculated one from the Open Quantum Materials Database"}, "values": {"host_band_gap_eV": 4.0, "stable_charges": null, "transition_levels": [{"charges": "+1/-1", "above_valence_band_eV": null, "below_conduction_band_eV": null}]}, "ground_state": {"method": "r²SCAN", "program": "our DFT code", "energy_above_hull_meV_per_atom": 9, "magnetic_order": "none"}, "notes_on_the_results": {"notes": ["VASP then ran HSE06 on three of the defect's structures and on the perfect cell, with the atoms held. Those are the states that were stable in r²SCAN or might become so, and the hybrid hasn't tested any other charge. The valence-band top is the perfect cell's highest level, moved by r²SCAN's step from its k-point to the true top, and the gap of 4.0 eV is HSE06's by our DFT code.", "As the Fermi level rises through the gap, the defect's charge seems to go from +1 to −1. (+1/−1) isn't settled: at a charge of 0, the study in r²SCAN, with self-interaction taken out, traps its electron, and the hybrid binds it less than that study does, and by under 0.6 eV if at all, on a structure from that study. Whatever that state's energy, the charges +1 and −1 cross 3.87 eV above the valence-band top and 0.14 eV below the conduction-band bottom, so the donor level is at least that deep. The charge of −1 may not be stable at all, since the state at a charge of 0 may lie lower.", "Counting from the valence-band top, the study from r²SCAN's energies, in the same gap, has (+1/0) at 3.70 eV. That study's energy at a charge of 0 isn't plain r²SCAN's, whose self-interaction tends to spread a carrier. The trapped electron's energy is taken from its orbital, as calculated in the same structure without that carrier. Not all of that study's levels are settled.", "At a charge of +1, it has 1 Si at 1.74 Å, 1 Ge at 1.94 Å and 2 Zn at 2.19 to 2.22 Å, where N had 1 Si at 1.75 Å, 1 Ge at 1.86 Å and 2 Zn at 2.04 Å. At a charge of −1, it has 1 Si at 1.61 Å and 2 Zn at 1.96 to 2.02 Å, where N had 1 Si at 1.75 Å, 1 Ge at 1.86 Å and 2 Zn at 2.04 Å (of which 1 Ge is now 2.53 Å away), and lies 0.7 Å off the site.", "With self-interaction taken out, the study in r²SCAN traps an electron 0.30 eV from the conduction-band bottom, at a charge of 0. Methods can differ by half an eV or more on such a carrier, even on one structure.", "These further numbers aren't settled. A state at a charge of 0 isn't counted, since a carrier is bound less than in r²SCAN with its self-interaction taken out. If it is counted, then by HSE06's own states, at +1, 0 and −1, (+1/0) lies 0.01 eV inside the conduction band.", "No starting structure put a second electron into the first one's distortion, so a state with two may lie lower than any here, which would deepen its level or add one.", "HSE06 often makes so wide a gap too narrow, by a few tenths of an eV or, in the widest, by over 2 eV, so levels may lie further from one edge or both than is given, and one just inside the true gap may be missed.", "Another form of this crystal is 4 meV per atom lower, so this one may be unstable to a distortion that this supercell can't hold."]}, "run_times": {"this_property": ["Our DFT code, r²SCAN single point (8 atoms, 5×5×5 k-mesh): 5 s on 4 vCPUs (AMD EPYC).", "Our DFT code, HSE06 single point with band energies (8 atoms, 75 k-points, bands at 3 k-points): 25 s on 16 vCPUs (AMD EPYC).", "Our DFT code, r²SCAN single point with band energies (8 atoms, 245 k-points, bands at 4 k-points): 7 s on 4 vCPUs (AMD EPYC).", "Our DFT code, r²SCAN DFPT Γ-point phonons, permittivity and Born charges with their ground state (8 atoms, 5×5×5 k-mesh, further k-points of its own for the field's response): 21 s on 16 vCPUs (Intel Xeon).", "pydefect, finite-size charge corrections, 16 runs: 2 to 4 s each on 4 vCPUs, summing to 44 s.", "Its runs, timed or not, include those on the perfect crystal, and the semilocal search for the defect's structures."]}}